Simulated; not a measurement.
{"formula": "Na2Mn3Cl8", "space_group": "C2/m", "property": "effective masses", "method": {"name": "r²SCAN+U without spin–orbit coupling or phonons, as the bare bands' conductivity masses, averaged over each edge's carriers at 300 K", "program": "The DFT code and BoltzTraP2 26.3.1"}, "notes": ["A carrier's mass is the harmonic mean over directions.", "The distance to the next band is the least at one k-point, among the states within 0.1 eV of the edge.", "The masses are averaged over magnetic domains.", "The moments are held in their order, which a real crystal may have lost at 300 K. Another order, even of nearly the same energy, can halve or double a heavy mass.", "Values are capped at 50 mₑ. A heavier mass is only rough, and the interpolation's noise can make it far too light.", "These masses can depend strongly on the U, and with the same U two codes differed by a quarter in one of our tests. Real carriers in such a crystal may hop as small polarons, which are left out.", "The remaining notes are on the crystal's structure and ground state.", "In our tests on five chlorides and bromides, the gap in r²SCAN with a U was up to 1.5 eV too narrow.", "r²SCAN+U can choose the wrong magnetic order, or give one to a crystal that really has none."], "caution": "Some of these results are doubtful; see the notes after them.", "values": {"electron_mass_mₑ": 5.6, "electron_masses_by_direction_mₑ": {"along c": 1.9, "normal to the bc plane": "over 50", "along b": "over 50"}, "electron_density_of_states_mass_mₑ": 6.6, "effective_density_of_conduction_states_at_300_K_per_cm3": 4.3e+20, "distance_to_the_next_conduction_band_of_its_spin_eV": 0.04, "hole_mass_mₑ": 14, "hole_masses_by_direction_mₑ": {"at 7° from c": 7.6, "at 7° from the normal to the bc plane": 23, "along b": 30}, "hole_density_of_states_mass_mₑ": 8.2, "effective_density_of_valence_states_at_300_K_per_cm3": 5.9e+20, "distance_to_the_next_valence_band_of_its_spin_eV": 0.0}, "structure": {"cell": {"a": 13.761, "b": 7.509, "c": 6.434, "beta": 108.05}, "sites": [["Na", "4i", 0.2668, 0, 0.8451], ["Mn", "2a", 0, 0, 0], ["Mn", "4h", 0, 0.2612, 0.5], ["Cl", "4i", 0.1066, 0, 0.4063], ["Cl", "4i", 0.3881, 0, 0.5707], ["Cl", "8j", 0.1104, 0.2328, 0.8974]], "relaxed_in": "r²SCAN+U (U = 1.7 eV on Mn)", "starting_structure": "a calculated one from the Alexandria database"}, "ground_state": {"method": "r²SCAN+U", "program": "dft", "energy_above_hull_meV_per_atom": 6, "magnetic_order": "antiferromagnetic"}, "notes_on_the_results": {"notes": ["Electrons: 1.94 mₑ along c, 67 normal to the bc plane and 180 along b, with a harmonic mean of 5.60. Their density-of-states mass, with all bands and valleys, is 6.62 mₑ. At the edge's own wavevector, the next band of its spin lies 0.11 eV higher. Among the states within 0.1 eV of the edge, that vertical distance falls to about 0.04 eV.", "The magnetic cell is twice as large as the crystal's primitive cell. That folds the bands, so the next band can be the same one, brought from another wavevector."], "on_the_method": {"known_error": "We have no test on magnets or on bands as narrow as its electrons' and holes', whose masses depend strongly on the functional and the U, and whose real carriers often hop as small polarons."}}, "run_times": {"this_property": ["r²SCAN+U single point with band energies, 6 runs (26 atoms, 108 k-points, spin-polarised): from 80 s (bands at 53 k-points) to 2.5 min (bands at 160 k-points) on 16 vCPUs (Intel Xeon), summing to 12 min.", "BoltzTraP2, band interpolation and Boltzmann transport (26 atoms, 24 bands, 306 irreducible k-points): 6 s on 4 vCPUs (Intel Xeon).", "Together these used 3.2 vCPU-hours."]}}